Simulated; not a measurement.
{"formula": "NaPH2Se2", "space_group": "C2/m", "property": "band gap", "method": {"name": "HSE06, without phonons or spin–orbit coupling, but for the values that name the coupling", "program": "dft", "known_error": "In our tests on 150 semiconductors to which it gave 1 to 4 eV, HSE06 missed the measured gap by 0.3 eV on average, and was up to about 1 eV too narrow in ionic ones."}, "notes": ["HSE06's band edges were sought on its k-mesh, at points where the ground state's bands lie at or near their edges, and where its own levels pointed to a narrower gap. So a place that symmetry doesn't fix is usually taken from those bands, and is only rough.", "Coordinates of k are in the reciprocal axes of the conventional cell."], "structure": {"cell": {"a": 9.831, "b": 7.527, "c": 6.675, "beta": 105.79}, "sites": [["Na", "4g", 0, 0.2231, 0], ["P", "4i", 0.313, 0, 0.2596], ["H", "8j", 0.0997, 0.3545, 0.6517], ["Se", "4i", 0.1272, 0, 0.3711], ["Se", "4i", 0.276, 0, 0.9232]], "relaxed_in": "r²SCAN+rVV10", "starting_structure": "a calculated one, made by putting other elements into a structure from the Materials Project or the Crystallography Open Database and relaxing it with the learned potential PET-OMat"}, "values": {"band_gap_eV": 3.07, "gap_type": "indirect", "valence_top_at": "zone-boundary point k = (1, 0, −0.5)", "conduction_bottom_at": "near k = (0.87, 0, 0.3)", "least_direct_gap_eV": 3.12, "least_direct_gap_at": "near k = (1.12, 0, −0.34)", "band_gap_with_spin_orbit_eV": 3.06}, "ground_state": {"method": "r²SCAN+rVV10", "program": "dft", "energy_above_hull_meV_per_atom": 6, "band_gap_eV": 2.45, "magnetic_order": "none"}, "notes_on_the_results": {"notes": ["At their nearest, the two edges' k-points lie 0.24 Å⁻¹ apart.", "The gap with spin–orbit coupling is HSE06's, less the 0.01 eV that the coupling takes from the gap in r²SCAN on this structure."]}, "run_times": {"this_property": ["HSE06 single point with band energies (12 atoms, 45 k-points, bands at 7 k-points): 17 s on 16 vCPUs (Intel Xeon).", "r²SCAN single point, 2 runs (12 atoms): 8 s (45 k-points) and 20 s (180 k-points) on 4 vCPUs (Intel Xeon).", "r²SCAN single point with band energies (12 atoms, 45 k-points, bands at 107 k-points): 8 s on 16 vCPUs (Intel Xeon).", "r²SCAN single point with band energies (12 atoms, 45 k-points, bands at 27 k-points): 7 s on 4 vCPUs (Intel Xeon).", "r²SCAN+SOC single point with band energies (12 atoms, 45 k-points, with a search for the band edges over many further k-points): 21 s on 16 vCPUs (Intel Xeon).", "Together these used 15 vCPU-minutes.", "Of these, the runs added for a study of the band edges with spin–orbit coupling (methods run: r²SCAN, r²SCAN+SOC) used 10 vCPU-minutes.", "A calculation may also rest on runs that weren't added for it."]}}